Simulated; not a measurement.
{"formula": "La3BeAlS7", "space_group": "P6_3", "property": "surface energy and band edges", "of": {"face": "(1 1 -2 1)", "terminations": ["half a plane of S, with Al at 0.14 Å beneath it as cut", "half a plane of S, with S at 0.43 Å beneath it as cut"]}, "method": {"name": "r²SCAN on a slab", "program": "dft"}, "notes": ["The cut leaves half of one plane on each side, and a face that ends in a whole plane can have very different values.", "The cut breaks 13.0 La–S (2.79 to 3.67 Å), 2.2 Al–S (2.41 to 2.46 Å) and 0.7 Be–S (2.13 Å) bonds per nm², for the two new faces together.", "The slab's two sides differ, so its energy and stress are their means, and any pair of numbers is in the order of the terminations.", "The slab is bare and stoichiometric. A learned potential (PET-OMat) chose its cut.", "The remaining notes are on the crystal's structure and ground state.", "The gap in r²SCAN is typically 20 to 30% too narrow, by our tests."], "caution": "Some of these results are doubtful; see the notes after them.", "structure": {"cell": {"a": 10.198, "c": 5.989}, "sites": [["La", "6c", 0.1411, 0.3916, 0], ["Be", "2b", "1/3", "2/3", 0.4126], ["Al", "2a", 0, 0, 0.2956], ["S", "2b", "1/3", "2/3", 0.7633], ["S", "6c", 0.0785, 0.2153, 0.5527], ["S", "6c", 0.1125, 0.5925, 0.2845]], "relaxed_in": "r²SCAN", "starting_structure": "a calculated one from the Materials Project", "slab": {"atoms": 120, "thickness_A": 19.4, "surface_cell": {"a": 11.83, "b": 11.83, "gamma": 96.6}}}, "values": {"mean_surface_energy_J_per_m2": null, "ionisation_energy_eV": null, "electron_affinity_eV": null}, "ground_state": {"method": "r²SCAN", "program": "dft", "energy_above_hull_meV_per_atom": 66, "magnetic_order": "none"}, "notes_on_the_results": {"notes": ["As cut, the slab has an electric field inside, from a polar cut or from charge that passes between its sides, and it wasn't relaxed. Another termination of this face needn't have one. Such a field tilts a slab's levels, and makes its energy depend on its thickness. So its figures are unreliable, and none is given as a value.", "The remaining notes are on the crystal's structure and ground state.", "The crystal lies 66 meV per atom above another structure of this formula, one from the Materials Project in space group P6_3 too but with its atoms arranged differently."], "on_the_method": {"known_error": "None applies, since it gives no value."}}, "run_times": {"this_property": ["The learned potential PET-OMat, first guess at the structure, which DFT may not use (24 atoms): 8 s on 4 vCPUs (Intel Xeon).", "The learned potential PET-OMat, screening and relaxations of candidate slabs, 6 runs: from 1.7 min (at most 128 atoms, 1 face) to 5.7 min (at most 128 atoms, 13 faces) on 16 vCPUs, summing to 15 min.", "r²SCAN single point, 19 runs: from 10 s (24 atoms, 36 k-points) to 18 min (120 atoms, 30 k-points, cell with vacuum) on 16 vCPUs, summing to 71 min.", "r²SCAN single point (24 atoms, 20 k-points): 38 s on 4 vCPUs (Intel Xeon).", "r²SCAN single point, 3 runs (24 atoms): from 22 s (20 k-points) to 56 s (28 k-points) on 4 vCPUs (Intel Xeon), summing to 1.8 min.", "r²SCAN single point (48 atoms, 8 k-points, cell with vacuum): 18 s on 16 vCPUs (AMD EPYC).", "r²SCAN relaxation in a fixed cell (48 atoms, 6 k-points, cell with vacuum, 5 steps): 1.9 min on 4 vCPUs (Intel Xeon 6975P-C).", "r²SCAN relaxation in a fixed cell (72 atoms, 6 k-points, cell with vacuum, 7 steps): 31 s on 16 vCPUs (AMD EPYC).", "r²SCAN single point with band energies (72 atoms, 8 k-points, bands at 18 k-points, cell with vacuum): 2.4 min on 16 vCPUs (Intel Xeon).", "r²SCAN single point with band energies, 2 runs (24 atoms, bands at 1 k-point): 18 s (36 k-points) and 24 s (16 k-points) on 4 vCPUs.", "HSE06 single point with band energies (24 atoms, 36 k-points, bands at 2 k-points): 28 s on 32 vCPUs (AMD EPYC).", "HSE06 single point (48 atoms, 6 k-points, cell with vacuum): 2.3 min on 16 vCPUs (Intel Xeon).", "Together these used 25 vCPU-hours.", "These runs were for 7 cuts of its faces together."]}}